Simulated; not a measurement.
{"material": "amorphous Ga₅₂Ge₂₈Si₂₀ oxide", "nominal_atomic_percent": {"Ga": 18.98, "Ge": 10.22, "O": 63.5, "Si": 7.3}, "how_its_cells_were_made": "The learned potential PET-MAD-S 1.6 cooled 6 melts of about 100 atoms (starting temperature 3700 to 4300 K) at 81 to 94 K/ps, with its pressure corrected to DFT's, to 45% of their starting temperature, and then to 300 K in a few ps. VASP, in r²SCAN+rVV10 without spin, then relaxed each glass's atoms and volume at 0 K. Springs kept the hot anions from pairing. So fast a quench leaves more disorder than a real glass has, and the composition may really crystallise or unmix.", "cells": 6, "density": {"method": "The volume that VASP's r²SCAN+rVV10 gave after the learned potential's quench.", "known_error": "It was 4% from the measured density (root mean square) in 45 oxide glasses and dense films.", "g_per_cm3": 4.08}, "thermal_conductivity": {"method": "Calculated by the harmonic theory of Allen and Feldman, in r²SCAN+rVV10 without spin, by our plane-wave PAW DFT code. That relaxed each cell's atoms again at its volume, to 0.003 eV/Å, and found its force constants by perturbation theory, at 500 eV and Γ. They were interpolated to 4×4×4 wavevectors, with the long-ranged forces of the Born charges. A mode's diffusivity sums its couplings to the others by the heat flux, and we gave that sum's delta function a Gaussian's standard deviation of 1.2 to 1.3 meV, which is four spacings of the lower half of the modes. The modes have Bose–Einstein statistics, and the structure is frozen at every temperature. Anharmonicity, the long free paths of sound waves, any electrons' heat and a film's interfaces are left out.", "known_error": "It usually reads low, and it failed its check on films. For about 55 bulk oxide glasses at room temperature, it gave a median 0.8 of the measured value, and 0.65 to 1.1 for eight in ten. About a quarter of those were measured as diffusivities, which we multiplied by our own heat capacities. For 19 oxide and nitride films the median was 0.8 too, but that range was 0.5 to 1.6, and it predicted the changes between one laboratory's films no better than assuming none. In–Zn and In–Ga–Zn oxides read 0.45 to 0.75, and no oxide of Hf or Zr could be checked. Other temperatures are nearly unchecked, and the cold values can be much lower still, as Si₃N₄'s was at 100 K.", "numerical_tests": "In tests on three to fourteen oxide cells each, other k-points, a higher cutoff or HSE06 moved the value at 300 K by under 2%. Twice the atoms moved Al₂O₃'s by 2%, and SiO₂'s by −1 ± 8%. VASP's force constants, with our own sum, agreed within 3% in two cells.", "cautions": ["Some of these results are doubtful; see the notes after them."], "at_300_k_w_per_m_k": 0.672, "its_standard_error_over_the_cells": 0.02, "by_cell_at_300_k_w_per_m_k": {"1": 0.638, "2": 0.718, "3": 0.696, "4": 0.644, "5": 0.594, "6": 0.744}, "thermal_diffusivity_at_300_k_mm2_per_s": 0.312, "by_temperature_w_per_m_k": {"100 K": 0.395, "150 K": 0.512, "200 K": 0.586, "250 K": 0.636, "300 K": 0.672, "400 K": 0.719, "500 K": 0.745, "600 K": 0.762}, "notes_on_the_results": {"cautions": ["In cells 2, 5 and 6, some interpolated modes away from Γ are imaginary, and are left out.", "In cell 2, halving or doubling the Gaussian changes the value at 100 K by 13%."]}}, "minimum_thermal_conductivity": {"method": "Cahill and Pohl's formula, for comparison, with the speeds of sound from Voigt's averages of VASP's r²SCAN+rVV10 elastic constants. For those a learned potential proposed how the ions follow a strain.", "known_error": "For about 75 oxides and nitrides, the value at 300 K was a median 1.0 times the measured one, and 0.7 to 1.6 for eight in ten. Such cells' Young's moduli average about a fifth under the measured ones, so the speeds are probably a tenth low.", "longitudinal_and_transverse_speeds_km_per_s": [4.66, 2.61], "at_300_k_w_per_m_k": 0.88, "at_high_temperature_w_per_m_k": 0.97}, "thermodynamics": {"method": "Our harmonic sums over the same r²SCAN+rVV10 modes of our DFT code, at constant volume.", "known_error": "They weren't checked against measurements. They leave out anharmonicity, expansion, the glass transition and the configurational entropy.", "heat_capacity_j_per_g_k": {"100 K": 0.217, "150 K": 0.323, "200 K": 0.407, "250 K": 0.474, "300 K": 0.527, "400 K": 0.6, "500 K": 0.646, "600 K": 0.675}, "vibrational_entropy_at_300_k_j_per_k_and_mole_of_atoms": 18.0, "zero_point_energy_mev_per_atom": 80.9}, "vibrations": {"method": "Our sums over the same harmonic r²SCAN+rVV10 modes and Allen–Feldman diffusivities of our DFT code, with the cells pooled. A participation ratio is 1 where all atoms share a mode's energy equally.", "known_error": "They weren't checked against measurements. In four cells of various glasses, VASP's wavenumbers agreed within about 5 cm⁻¹ (root mean square). So small a cell describes the lowest band poorly, and overstates a localised mode's participation ratio.", "columns": ["per cent of the modes", "their mean diffusivity in mm²/s", "per cent of the conductivity at 300 K", "their mean participation ratio at Γ", "per cent of the infrared intensity at Γ, by the Born charges of every cell"], "by_wavenumber_per_cm": {"0 to 100": [7.9, 0.672, 24.3, 0.35, 0.7], "100 to 200": [17.9, 0.424, 33.4, 0.4, 3.3], "200 to 300": [15.8, 0.321, 20.8, 0.41, 7.5], "300 to 400": [12.1, 0.209, 9.4, 0.35, 8.6], "400 to 500": [8.7, 0.127, 3.5, 0.21, 8.9], "500 to 600": [9.9, 0.145, 3.8, 0.21, 13.5], "600 to 700": [7.7, 0.133, 2.3, 0.16, 12.1], "700 to 800": [5.8, 0.108, 1.1, 0.1, 11.1], "800 to 900": [6.0, 0.109, 0.9, 0.09, 12.4], "900 to 1000": [3.9, 0.074, 0.3, 0.07, 7.5], "1000 to 1100": [3.1, 0.096, 0.2, 0.06, 10.2], "1100 to 1200": [1.2, 0.106, 0.1, 0.04, 3.6], "1200 to 1300": [0.1, 0.038, 0.0, 0.02, 0.5]}}, "dielectric_response": {"method": "Perturbation theory in r²SCAN+rVV10 by our DFT code, on a shifted 2×2×2 mesh, with the ions' part from the harmonic modes at Γ. One soft mode can dominate that part in a cell, so these are medians over every cell.", "known_error": "These weren't themselves checked against measurements. In 356 oxide cells both constants were a median 2% above those of a method in VASP, whose static constant erred by about 25% against measured oxides. That one was 1.6 to 1.8 times too high for five of nine films with much La or Zr, and only 0.4 to 0.6 of the four highest measured constants, those of Nb₂O₅, SrTa₂O₆, LaLuO₃ and a bismuth borate.", "electronic_dielectric_constant": 2.97, "static_dielectric_constant": 8.57, "mean_born_charges_e": {"Ga": 2.89, "Ge": 3.34, "O": -1.78, "Si": 3.28}}, "run_times": ["r²SCAN+rVV10 relaxation, perturbation theory with a field and Allen–Feldman sums in our DFT code, 6 runs (96 to 104 atoms): 508 to 702 s each on 16 vCPUs (AMD EPYC)."]}